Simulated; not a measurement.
{"formula": "Mg8Ir2Ga", "space_group": "C2/m", "property": "plasma frequency and Fermi velocity", "method": {"name": "r²SCAN", "program": "The DFT code and BoltzTraP2 26.3.1", "known_error": "In our tests on 28 metals, its plasma frequencies missed the measured ones by 13% in the median and were mostly too high, most of all in the magnets Fe and FeSn, at 1.7 and 2.6 times the measured."}, "notes": ["BoltzTraP2 interpolated the bands from 2130 irreducible k-points. The sums over the Fermi surface are at 300 K, without spin–orbit coupling. The plasma frequency is Drude's, unscreened. All electrons are taken to have one mean free path λ, which isn't calculated. Correlations that make electrons heavier are left out."], "values": {"plasma_frequency_eV": 3.81, "rms_fermi_velocity_1e5_m_per_s": 5.86, "resistivity_times_mean_free_path_1e-16_ohm_m2": 21.4, "lowest_plasma_frequency_eV": 3.24, "highest_plasma_frequency_eV": 4.08, "resistivity_times_mean_free_path_along_best_axis_1e-16_ohm_m2": 19.1, "resistivity_times_mean_free_path_along_worst_axis_1e-16_ohm_m2": 27.4}, "structure": {"cell": {"a": 14.503, "b": 4.467, "c": 6.765, "beta": 113.63}, "sites": [["Mg", "4i", 0.1242, 0, 0.4481], ["Mg", "4i", 0.1753, 0, 0.9151], ["Mg", "4i", 0.3309, 0, 0.7665], ["Mg", "4i", 0.47, 0, 0.2704], ["Ir", "4i", 0.3002, 0, 0.3391], ["Ga", "2a", 0, 0, 0]], "relaxed_in": "r²SCAN", "starting_structure": "a calculated one from the Alexandria database"}, "ground_state": {"method": "r²SCAN", "program": "dft", "energy_above_hull_meV_per_atom": 60, "magnetic_order": "none"}, "notes_on_the_results": {"notes": ["The plasma frequency is 4.08 eV along b, 4.05 at 17° from the normal to the ab plane and 3.24 at 17° from a, with a root mean square of 3.81. On their own k-mesh, these sums have 0.30 states per eV and atom at the Fermi level.", "The resistivity times λ is 19.1 × 10⁻¹⁶ Ω m² along b, 19.5 at 4° from the normal to the ab plane and 27.4 at 4° from a, with a harmonic mean of 21.4."]}, "run_times": {"this_property": ["r²SCAN single point with band energies, 8 runs (11 atoms, 243 k-points): from 10 s (bands at 112 k-points) to 24 s (bands at 1,065 k-points) on 16 vCPUs (AMD EPYC), summing to 2.2 min.", "BoltzTraP2, band interpolation and Boltzmann transport, 4 runs (11 atoms): from 6 s (5 bands, 112 irreducible k-points) to 25 s (6 bands, 2,130 irreducible k-points) on 4 vCPUs (AMD EPYC), summing to 46 s.", "Together these used 38 vCPU-minutes."]}}